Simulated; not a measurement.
{"material": "amorphous Hf₀.₈Al₀.₂O₁.₉ on Si", "family": "amorphous insulators on silicon, germanium and other cubic channels", "design": {"channel": "Si", "host": "Hf", "guest": "Al", "share": 0.2, "nitrogen": 0}, "what": "one periodic stack of amorphous Hf₀.₈Al₀.₂O₁.₉ and Si(001), with two interfaces", "formula": "Al8Hf32O92Si88", "method": "A stack is periodic, with two abrupt interfaces on Si(001), and has no native oxide, interlayer, hydrogen or fixed charge. The insulator has just enough extra anions to take the electrons of the faces' cut bonds. The insulator was melted and quenched between the faces by the learned potential PET-MAD, with every mass set to 25 u, under restraints that keep the channel whole, its back bonds free of anions, the anions apart and the film unpolarised. Then r²SCAN relaxed it for up to about eight steps at one k-point, with the channel's inner planes held, and lined up the two sides by the potentials at their atoms. The insulator's edges are medians over 6 cells of the glass alone, which PET-MAD quenched and r²SCAN relaxed. They are from PBE0 with 1/ε∞ of exact exchange, in one snapshot of PET-MAD's zero-point and 300 K vibrations. The channel's edges are HSE06's at r²SCAN's lattice, with the valence edge raised as spin–orbit coupling raises r²SCAN's. The code is our DFT code, but for the channel's lattice and spin–orbit shift and the glass's ε∞, which are VASP's.", "check_against_measurements": {"summary": "This method failed its check, against internal photoemission from one group on 12 channels and photoemission from seven groups on silicon. Between channels, a change in the insulator's conduction edge over the channel's valence edge was 0.68 eV off (root mean square), where 0.5 was allowed and predicting no change gives 0.70. A change of insulator was 0.69 eV off for electrons, against 0.64, and 0.87 for holes, against 0.92. Without silica, both were about twice as far off as predicting no change. Against internal photoemission, the conduction edges of insulators other than silica lay 0.5 eV too low on silicon, on average, and 0.5 eV too high on germanium. Barriers for holes were 0.7 eV too high on average, and Al₂O₃'s and HfO₂'s on silicon 0.9 to 2.3 eV too high. Nine of the alloy channels weren't compared, SiGe among them. The channel's gap, which the barrier for electrons subtracts, is unchecked, as are the density, the permittivity and the bonds.", "properties": {}}, "caveats": ["The potential feels no long-range field, and it sets where the ions near the interface end up, and so the interface's dipole. Melting eight pairs again in r²SCAN moved their mean barriers by up to 0.7 eV, and the standard errors leave that out.", "A stack has a gap if r²SCAN gives it over 0.3 eV at its one k-point. The others are averaged in, and the mean is unsound if they are the majority.", "By our own rule, a cell is partly crystallised if its cations' strongest Bragg peak is over half a perfect crystal's. Glassy ones have 0.15 to 0.4 of it, and some lie between.", "The hybrid's gaps of these glasses can miss those of real films by about 2 eV either way. Silica's is 9.9 eV against a measured 8.9 (Afanas'ev and Stesmans, 2000)."], "against_photoemission": "This very pair wasn't compared. In the check's HfO₂ on Si, the insulator's conduction edge over the channel's valence edge is 0.65 eV below the median of 3 series of measurements (whose values span 0.1 eV), and the barrier for holes is 1.12 eV above the median of 6 series of measurements (whose values span 0.6 eV). In the check's Hf₀.₉Si₀.₁O₂ on Si, the insulator's conduction edge over the channel's valence edge is 0.25 eV below one group's measured value, and the barrier for holes is 0.63 eV above one group's measured value. This design may miss by another amount.", "this_stack": {"electron_barrier_ev": 1.106, "hole_barrier_ev": 4.167, "r2scan_gap_at_one_k_point_ev": 1.244}, "mean_of_all_stacks": {"electron_barrier_ev": 1.448, "hole_barrier_ev": 3.825, "percent_with_a_gap": 100.0}, "partly_crystallised": false, "strongest_bragg_peak_of_the_cations": 0.356, "mean_atom_of_the_channel_faces": {"bonds_to_insulator_anions": 2.0, "bonds_to_insulator_cations": 0.0, "bonds_along_the_face": 0.0, "share_with_under_four_bonds": 0.0}, "largest_force_left_ev_angstrom": 0.408, "quench_ps": 13.8, "structure_from_learned_potential": {"lattice_angstrom": [[10.88, 0.0, 0.0], [0.0, 10.88, 0.0], [0.0, 0.0, 29.717]], "sites_fractional": [["Si", 0.0054, 0.0226, 0.4572], ["Si", 0.2291, 0.2092, 0.4621], ["Si", 0.0118, 0.5196, 0.4575], ["Si", 0.2207, 0.7251, 0.4621], ["Si", 0.52, 0.015, 0.4573], ["Si", 0.7268, 0.2222, 0.4567], ["Si", 0.5182, 0.5099, 0.4537], ["Si", 0.7368, 0.7026, 0.4634], ["Si", 0.1274, 0.3687, 0.4177], ["Si", 0.3725, 0.1166, 0.4122], ["Si", 0.1191, 0.8728, 0.4154], ["Si", 0.3708, 0.6263, 0.4144], ["Si", 0.6267, 0.3696, 0.4101], ["Si", 0.8743, 0.1288, 0.4093], ["Si", 0.6327, 0.864, 0.4178], ["Si", 0.8746, 0.6205, 0.4096], ["Si", 0.0022, 0.2548, 0.3667], ["Si", 0.246, 0.9936, 0.367], ["Si", 0.9979, 0.7518, 0.3664], ["Si", 0.2493, 0.4961, 0.3686], ["Si", 0.4951, 0.2474, 0.3663], ["Si", 0.7489, 0.9939, 0.3676], ["Si", 0.4995, 0.7513, 0.3686], ["Si", 0.7501, 0.4958, 0.365], ["Si", 0.125, 0.125, 0.3203], ["Si", 0.375, 0.375, 0.3203], ["Si", 0.125, 0.625, 0.3203], ["Si", 0.375, 0.875, 0.3203], ["Si", 0.625, 0.125, 0.3203], ["Si", 0.875, 0.375, 0.3203], ["Si", 0.625, 0.625, 0.3203], ["Si", 0.875, 0.875, 0.3203], ["Si", 0.0, 0.0, 0.2746], ["Si", 0.25, 0.25, 0.2746], ["Si", 0.0, 0.5, 0.2746], ["Si", 0.25, 0.75, 0.2746], ["Si", 0.5, 0.0, 0.2746], ["Si", 0.75, 0.25, 0.2746], ["Si", 0.5, 0.5, 0.2746], ["Si", 0.75, 0.75, 0.2746], ["Si", 0.125, 0.375, 0.2288], ["Si", 0.375, 0.125, 0.2288], ["Si", 0.125, 0.875, 0.2288], ["Si", 0.375, 0.625, 0.2288], ["Si", 0.625, 0.375, 0.2288], ["Si", 0.875, 0.125, 0.2288], ["Si", 0.625, 0.875, 0.2288], ["Si", 0.875, 0.625, 0.2288], ["Si", 0.0, 0.25, 0.1831], ["Si", 0.25, 0.0, 0.1831], ["Si", 0.0, 0.75, 0.1831], ["Si", 0.25, 0.5, 0.1831], ["Si", 0.5, 0.25, 0.1831], ["Si", 0.75, 0.0, 0.1831], ["Si", 0.5, 0.75, 0.1831], ["Si", 0.75, 0.5, 0.1831], ["Si", 0.125, 0.125, 0.1373], ["Si", 0.375, 0.375, 0.1373], ["Si", 0.125, 0.625, 0.1373], ["Si", 0.375, 0.875, 0.1373], ["Si", 0.625, 0.125, 0.1373], ["Si", 0.875, 0.375, 0.1373], ["Si", 0.625, 0.625, 0.1373], ["Si", 0.875, 0.875, 0.1373], ["Si", 0.0026, 0.9956, 0.0941], ["Si", 0.2547, 0.2494, 0.0927], ["Si", 0.999, 0.505, 0.0885], ["Si", 0.2501, 0.7491, 0.09], ["Si", 0.5044, 0.9973, 0.0891], ["Si", 0.7513, 0.2492, 0.0918], ["Si", 0.5031, 0.4996, 0.091], ["Si", 0.7534, 0.7507, 0.0879], ["Si", 0.1333, 0.3759, 0.0478], ["Si", 0.3821, 0.13, 0.0452], ["Si", 0.121, 0.8749, 0.0456], ["Si", 0.3829, 0.6297, 0.0448], ["Si", 0.6335, 0.3758, 0.0447], ["Si", 0.8862, 0.1268, 0.0508], ["Si", 0.6309, 0.8789, 0.0399], ["Si", 0.8837, 0.6338, 0.0371], ["Si", 0.0295, 0.229, 0.0053], ["Si", 0.2301, 0.022, 0.006], ["Si", 0.9857, 0.7936, 0.9879], ["Si", 0.2743, 0.4836, 0.0032], ["Si", 0.4894, 0.2749, 0.9986], ["Si", 0.7808, 0.0026, 0.0007], ["Si", 0.5249, 0.7276, 0.9944], ["Si", 0.7344, 0.5176, 0.9974], ["O", 0.9111, 0.4035, 0.7825], ["O", 0.0033, 0.6613, 0.7819], ["Al", 0.2772, 0.5954, 0.9076], ["O", 0.8656, 0.7969, 0.7316], ["Hf", 0.6214, 0.8285, 0.6078], ["Hf", 0.0174, 0.2273, 0.7513], ["O", 0.8684, 0.1825, 0.7978], ["O", 0.744, 0.0905, 0.959], ["O", 0.4084, 0.2065, 0.6775], ["O", 0.7559, 0.7096, 0.6029], ["Hf", 0.1544, 0.1581, 0.5646], ["Hf", 0.3704, 0.9223, 0.9077], ["O", 0.9243, 0.6567, 0.8585], ["Hf", 0.6353, 0.8234, 0.8956], ["Hf", 0.3451, 0.702, 0.7703], ["O", 0.9741, 0.8874, 0.8292], ["Hf", 0.0293, 0.7277, 0.7177], ["O", 0.8798, 0.8992, 0.9835], ["O", 0.9345, 0.4027, 0.8695], ["Hf", 0.2076, 0.9576, 0.7899], ["O", 0.6916, 0.8671, 0.7794], ["O", 0.2258, 0.6296, 0.727], ["Hf", 0.4078, 0.3535, 0.5501], ["O", 0.3954, 0.4943, 0.8938], ["Hf", 0.1929, 0.1581, 0.8689], ["O", 0.7571, 0.9578, 0.8713], ["O", 0.1286, 0.1349, 0.6356], ["O", 0.6227, 0.1195, 0.4698], ["O", 0.0725, 0.8305, 0.6566], ["Hf", 0.6487, 0.1371, 0.5953], ["Hf", 0.8829, 0.3539, 0.548], ["O", 0.9901, 0.1005, 0.7039], ["O", 0.7979, 0.2475, 0.6023], ["O", 0.168, 0.4136, 0.7958], ["O", 0.5462, 0.6684, 0.6465], ["O", 0.0371, 0.7796, 0.9362], ["O", 0.337, 0.28, 0.8407], ["Hf", 0.4833, 0.0232, 0.6766], ["Al", 0.9334, 0.2751, 0.9093], ["O", 0.2212, 0.5514, 0.9597], ["O", 0.3211, 0.9502, 0.6747], ["O", 0.3955, 0.3311, 0.7486], ["Al", 0.8187, 0.3265, 0.8283], ["O", 0.807, 0.5052, 0.5765], ["Hf", 0.8436, 0.7577, 0.8038], ["O", 0.099, 0.1191, 0.8075], ["O", 0.4973, 0.7529, 0.5666], ["O", 0.2168, 0.7729, 0.8101], ["O", 0.1299, 0.1248, 0.9873], ["O", 0.806, 0.7175, 0.5106], ["O", 0.3487, 0.1131, 0.9007], ["O", 0.6145, 0.6071, 0.9918], ["O", 0.2607, 0.2986, 0.5915], ["O", 0.4566, 0.9704, 0.5041], ["O", 0.6212, 0.6079, 0.4721], ["Hf", 0.3674, 0.8847, 0.5517], ["Hf", 0.5495, 0.9769, 0.7979], ["Al", 0.2899, 0.2458, 0.7147], ["O", 0.4909, 0.8637, 0.8504], ["O", 0.5305, 0.2492, 0.9437], ["O", 0.0089, 0.3704, 0.6241], ["Hf", 0.6809, 0.7489, 0.7175], ["O", 0.1179, 0.886, 0.7391], ["Al", 0.873, 0.6694, 0.5619], ["O", 0.9571, 0.2944, 0.9648], ["O", 0.3813, 0.9062, 0.7704], ["O", 0.0111, 0.1367, 0.8909], ["O", 0.1162, 0.1126, 0.4807], ["O", 0.2171, 0.1121, 0.7359], ["O", 0.0405, 0.6228, 0.5795], ["Hf", 0.1046, 0.7758, 0.8734], ["O", 0.2409, 0.522, 0.6444], ["O", 0.5504, 0.9767, 0.924], ["Hf", 0.8121, 0.461, 0.7213], ["O", 0.276, 0.757, 0.901], ["O", 0.2897, 0.7648, 0.6039], ["O", 0.5174, 0.4718, 0.5951], ["O", 0.2058, 0.9594, 0.8622], ["O", 0.7345, 0.9743, 0.5776], ["Al", 0.8871, 0.9767, 0.5536], ["O", 0.1563, 0.3382, 0.7109], ["Hf", 0.1106, 0.7949, 0.5923], ["O", 0.1912, 0.3017, 0.9103], ["Hf", 0.0371, 0.5123, 0.8227], ["O", 0.004, 0.5495, 0.6996], ["O", 0.6198, 0.8842, 0.6765], ["O", 0.7958, 0.2198, 0.8788], ["Hf", 0.788, 0.5665, 0.8915], ["O", 0.7816, 0.2621, 0.5055], ["O", 0.1163, 0.6205, 0.4742], ["Al", 0.3284, 0.3932, 0.799], ["O", 0.5321, 0.2278, 0.5614], ["O", 0.7615, 0.6085, 0.683], ["O", 0.46, 0.4279, 0.4933], ["O", 0.7733, 0.4669, 0.9475], ["O", 0.5313, 0.6843, 0.7518], ["O", 0.0663, 0.321, 0.5431], ["Hf", 0.6757, 0.5331, 0.6254], ["O", 0.6704, 0.3973, 0.6745], ["Hf", 0.6038, 0.5453, 0.7995], ["Hf", 0.9501, 0.2115, 0.6438], ["O", 0.1496, 0.5892, 0.8688], ["O", 0.9144, 0.9812, 0.4966], ["O", 0.6269, 0.1524, 0.6612], ["O", 0.2026, 0.9699, 0.5688], ["O", 0.4073, 0.5404, 0.8012], ["O", 0.4948, 0.7637, 0.9415], ["O", 0.6503, 0.3952, 0.7592], ["O", 0.2934, 0.9431, 0.9667], ["O", 0.8929, 0.3016, 0.7035], ["Hf", 0.3924, 0.6134, 0.6085], ["O", 0.6796, 0.6816, 0.8445], ["O", 0.9306, 0.4786, 0.5002], ["O", 0.9454, 0.833, 0.5687], ["O", 0.5796, 0.1123, 0.84], ["O", 0.3742, 0.3728, 0.9827], ["O", 0.7587, 0.6099, 0.7681], ["Hf", 0.1494, 0.9993, 0.6819], ["O", 0.7521, 0.714, 0.9262], ["O", 0.2642, 0.7827, 0.5103], ["O", 0.2898, 0.228, 0.5124], ["O", 0.5023, 0.9874, 0.6067], ["O", 0.9703, 0.1035, 0.5773], ["O", 0.7032, 0.4411, 0.8449], ["Al", 0.1594, 0.4975, 0.6957], ["Hf", 0.9012, 0.0546, 0.8461], ["Hf", 0.5634, 0.2733, 0.7123], ["O", 0.3015, 0.5218, 0.5588], ["Hf", 0.3696, 0.3224, 0.9086], ["O", 0.5476, 0.0956, 0.7408], ["Hf", 0.1444, 0.4535, 0.5872], ["Hf", 0.6375, 0.1269, 0.905]]}, "structure_after_r2scan": {"lattice_angstrom": [[10.88, 0.0, 0.0], [0.0, 10.88, 0.0], [0.0, 0.0, 29.717]], "sites_fractional": [["Si", 0.9991, 0.0256, 0.4583], ["Si", 0.2246, 0.2113, 0.4616], ["Si", 0.0168, 0.5194, 0.4571], ["Si", 0.2205, 0.7262, 0.4552], ["Si", 0.5166, 0.0169, 0.4572], ["Si", 0.7198, 0.2255, 0.4531], ["Si", 0.5136, 0.5101, 0.4528], ["Si", 0.7315, 0.7022, 0.463], ["Si", 0.1272, 0.3684, 0.4168], ["Si", 0.3687, 0.1168, 0.4126], ["Si", 0.1122, 0.8759, 0.4147], ["Si", 0.3706, 0.6251, 0.4117], ["Si", 0.6207, 0.372, 0.4085], ["Si", 0.8715, 0.1296, 0.4091], ["Si", 0.6298, 0.8642, 0.4188], ["Si", 0.8719, 0.618, 0.4111], ["Si", 0.0013, 0.2535, 0.3662], ["Si", 0.2437, 0.9936, 0.3667], ["Si", 0.9947, 0.7494, 0.3664], ["Si", 0.2484, 0.4948, 0.3672], ["Si", 0.4924, 0.2457, 0.3656], ["Si", 0.7471, 0.9929, 0.3676], ["Si", 0.5007, 0.7515, 0.3678], ["Si", 0.7494, 0.4955, 0.3646], ["Si", 0.125, 0.125, 0.3203], ["Si", 0.375, 0.375, 0.3203], ["Si", 0.125, 0.625, 0.3203], ["Si", 0.375, 0.875, 0.3203], ["Si", 0.625, 0.125, 0.3203], ["Si", 0.875, 0.375, 0.3203], ["Si", 0.625, 0.625, 0.3203], ["Si", 0.875, 0.875, 0.3203], ["Si", 0.0, 0.0, 0.2746], ["Si", 0.25, 0.25, 0.2746], ["Si", 0.0, 0.5, 0.2746], ["Si", 0.25, 0.75, 0.2746], ["Si", 0.5, 0.0, 0.2746], ["Si", 0.75, 0.25, 0.2746], ["Si", 0.5, 0.5, 0.2746], ["Si", 0.75, 0.75, 0.2746], ["Si", 0.125, 0.375, 0.2288], ["Si", 0.375, 0.125, 0.2288], ["Si", 0.125, 0.875, 0.2288], ["Si", 0.375, 0.625, 0.2288], ["Si", 0.625, 0.375, 0.2288], ["Si", 0.875, 0.125, 0.2288], ["Si", 0.625, 0.875, 0.2288], ["Si", 0.875, 0.625, 0.2288], ["Si", 0.0, 0.25, 0.1831], ["Si", 0.25, 0.0, 0.1831], ["Si", 0.0, 0.75, 0.1831], ["Si", 0.25, 0.5, 0.1831], ["Si", 0.5, 0.25, 0.1831], ["Si", 0.75, 0.0, 0.1831], ["Si", 0.5, 0.75, 0.1831], ["Si", 0.75, 0.5, 0.1831], ["Si", 0.125, 0.125, 0.1373], ["Si", 0.375, 0.375, 0.1373], ["Si", 0.125, 0.625, 0.1373], ["Si", 0.375, 0.875, 0.1373], ["Si", 0.625, 0.125, 0.1373], ["Si", 0.875, 0.375, 0.1373], ["Si", 0.625, 0.625, 0.1373], ["Si", 0.875, 0.875, 0.1373], ["Si", 0.0013, 0.9962, 0.0944], ["Si", 0.2533, 0.2513, 0.0929], ["Si", 0.9975, 0.5061, 0.089], ["Si", 0.2487, 0.7505, 0.0907], ["Si", 0.5028, 0.9986, 0.0894], ["Si", 0.75, 0.25, 0.0925], ["Si", 0.5017, 0.5009, 0.0915], ["Si", 0.7526, 0.7516, 0.0881], ["Si", 0.1303, 0.3779, 0.0481], ["Si", 0.3793, 0.1309, 0.0453], ["Si", 0.1197, 0.8752, 0.0461], ["Si", 0.3805, 0.6315, 0.0457], ["Si", 0.6317, 0.3763, 0.0454], ["Si", 0.8838, 0.128, 0.0517], ["Si", 0.6289, 0.8794, 0.0403], ["Si", 0.8826, 0.6351, 0.0372], ["Si", 0.0265, 0.2302, 0.0066], ["Si", 0.2252, 0.0251, 0.0071], ["Si", 0.9829, 0.7953, 0.9897], ["Si", 0.2699, 0.4883, 0.0044], ["Si", 0.4837, 0.2797, 0.0004], ["Si", 0.7796, 0.0026, 0.0025], ["Si", 0.5231, 0.7274, 0.996], ["Si", 0.7316, 0.5189, 0.999], ["O", 0.9021, 0.4097, 0.7842], ["O", 0.0034, 0.6685, 0.7865], ["Al", 0.2743, 0.6034, 0.9088], ["O", 0.8665, 0.8008, 0.7362], ["Hf", 0.609, 0.8411, 0.6105], ["Hf", 0.0021, 0.2447, 0.7548], ["O", 0.8547, 0.19, 0.8001], ["O", 0.7395, 0.091, 0.9609], ["O", 0.403, 0.2153, 0.6797], ["O", 0.7421, 0.7197, 0.6042], ["Hf", 0.1492, 0.1579, 0.5671], ["Hf", 0.3621, 0.9327, 0.9084], ["O", 0.9162, 0.6591, 0.8608], ["Hf", 0.6271, 0.8296, 0.8985], ["Hf", 0.3407, 0.7134, 0.7718], ["O", 0.966, 0.8951, 0.8333], ["Hf", 0.0383, 0.7316, 0.7228], ["O", 0.8792, 0.9024, 0.9835], ["O", 0.928, 0.4063, 0.871], ["Hf", 0.2049, 0.9704, 0.7911], ["O", 0.6918, 0.8781, 0.7835], ["O", 0.2182, 0.6575, 0.7282], ["Hf", 0.4029, 0.3604, 0.5506], ["O", 0.3913, 0.5012, 0.8942], ["Hf", 0.185, 0.1704, 0.8702], ["O", 0.7484, 0.9687, 0.8751], ["O", 0.1353, 0.1471, 0.638], ["O", 0.6197, 0.1219, 0.4684], ["O", 0.0665, 0.8401, 0.6606], ["Hf", 0.6456, 0.1467, 0.6], ["Hf", 0.8591, 0.3662, 0.5461], ["O", 0.99, 0.1192, 0.7044], ["O", 0.8037, 0.2563, 0.6032], ["O", 0.1568, 0.4125, 0.7991], ["O", 0.529, 0.6767, 0.6467], ["O", 0.0346, 0.7802, 0.9377], ["O", 0.3316, 0.2874, 0.8422], ["Hf", 0.4757, 0.0323, 0.6803], ["Al", 0.9233, 0.2826, 0.9119], ["O", 0.2182, 0.5565, 0.9605], ["O", 0.3148, 0.9542, 0.6727], ["O", 0.3884, 0.3381, 0.751], ["Al", 0.8088, 0.3338, 0.831], ["O", 0.7934, 0.5146, 0.5779], ["Hf", 0.8425, 0.7645, 0.8065], ["O", 0.0906, 0.1311, 0.8076], ["O", 0.4875, 0.7667, 0.5687], ["O", 0.2132, 0.7853, 0.8116], ["O", 0.125, 0.1263, 0.9873], ["O", 0.8007, 0.7147, 0.5105], ["O", 0.3401, 0.1237, 0.9024], ["O", 0.6108, 0.606, 0.9908], ["O", 0.2527, 0.3074, 0.5903], ["O", 0.455, 0.981, 0.5056], ["O", 0.6166, 0.6067, 0.4724], ["Hf", 0.3545, 0.8827, 0.5466], ["Hf", 0.5463, 0.9863, 0.8008], ["Al", 0.2848, 0.2511, 0.7177], ["O", 0.4853, 0.8722, 0.852], ["O", 0.5249, 0.2537, 0.9457], ["O", 0.0364, 0.3958, 0.6402], ["Hf", 0.6821, 0.7636, 0.7225], ["O", 0.1052, 0.9034, 0.7425], ["Al", 0.8609, 0.678, 0.5639], ["O", 0.9517, 0.2973, 0.967], ["O", 0.38, 0.917, 0.7713], ["O", 0.003, 0.1464, 0.892], ["O", 0.11, 0.1179, 0.4806], ["O", 0.2285, 0.11, 0.7378], ["O", 0.0276, 0.6302, 0.5828], ["Hf", 0.1002, 0.7828, 0.8749], ["O", 0.2281, 0.5327, 0.6443], ["O", 0.54, 0.9829, 0.9262], ["Hf", 0.8003, 0.4732, 0.723], ["O", 0.2721, 0.7647, 0.9012], ["O", 0.2697, 0.7608, 0.5963], ["O", 0.5059, 0.4817, 0.5956], ["O", 0.1993, 0.9711, 0.8634], ["O", 0.7275, 0.9835, 0.5802], ["Al", 0.8793, 0.9818, 0.5567], ["O", 0.1474, 0.3377, 0.7154], ["Hf", 0.0945, 0.8062, 0.5963], ["O", 0.1857, 0.3121, 0.9119], ["Hf", 0.0309, 0.517, 0.826], ["O", 0.9882, 0.5582, 0.7044], ["O", 0.61, 0.8894, 0.6803], ["O", 0.7873, 0.2274, 0.8814], ["Hf", 0.7783, 0.5744, 0.8939], ["O", 0.7687, 0.2761, 0.5018], ["O", 0.1198, 0.6229, 0.472], ["Al", 0.319, 0.4009, 0.8006], ["O", 0.5334, 0.242, 0.5655], ["O", 0.7471, 0.6215, 0.6854], ["O", 0.4557, 0.4293, 0.4932], ["O", 0.7719, 0.47, 0.9486], ["O", 0.5302, 0.6957, 0.7552], ["O", 0.0318, 0.3091, 0.5613], ["Hf", 0.6604, 0.5468, 0.6275], ["O", 0.6599, 0.4096, 0.6757], ["Hf", 0.5948, 0.5551, 0.802], ["Hf", 0.9591, 0.2274, 0.6448], ["O", 0.1458, 0.5962, 0.8701], ["O", 0.911, 0.9933, 0.5], ["O", 0.625, 0.1626, 0.6657], ["O", 0.1949, 0.9716, 0.5677], ["O", 0.3971, 0.5486, 0.8019], ["O", 0.4904, 0.7657, 0.9433], ["O", 0.6417, 0.406, 0.7608], ["O", 0.2861, 0.9468, 0.9669], ["O", 0.8849, 0.3154, 0.7039], ["Hf", 0.3784, 0.6193, 0.6098], ["O", 0.6673, 0.6869, 0.8481], ["O", 0.9551, 0.4751, 0.5045], ["O", 0.9319, 0.8347, 0.5694], ["O", 0.5719, 0.1209, 0.8429], ["O", 0.3695, 0.3776, 0.9839], ["O", 0.7533, 0.6172, 0.7716], ["Hf", 0.146, 0.0081, 0.6849], ["O", 0.7468, 0.7224, 0.9284], ["O", 0.2746, 0.786, 0.5014], ["O", 0.2774, 0.2373, 0.5129], ["O", 0.5046, 0.0057, 0.6119], ["O", 0.9714, 0.0882, 0.5864], ["O", 0.6951, 0.4483, 0.8467], ["Al", 0.1171, 0.4746, 0.6843], ["Hf", 0.8917, 0.0631, 0.8485], ["Hf", 0.5567, 0.2813, 0.7154], ["O", 0.2926, 0.5258, 0.5583], ["Hf", 0.3647, 0.3297, 0.9102], ["O", 0.5434, 0.1052, 0.7439], ["Hf", 0.1354, 0.4622, 0.5856], ["Hf", 0.6321, 0.1305, 0.9083]]}, "definitions": "The barrier for holes is the channel's valence edge less the insulator's, and that for electrons is the insulator's conduction edge less the channel's. By our own rule, the glass's valence edge passes over one filled level for every 20 anions, which in oxides usually puts it 0.2 to 0.7 eV under the highest, and with nitrogen can put it further. Its conduction edge passes over up to as many empty levels that are spread over fewer than ten atoms.", "run_times": ["r²SCAN and HSE06 on the channel's crystal in our DFT code (8 atoms): 26 s on 16 vCPUs (Intel Xeon).", "melt, quench and vibrations of the glass with PET-MAD, 6 runs (116 atoms): 1,861 to 2,797 s each on 4 vCPUs (AMD EPYC).", "r²SCAN relaxation of the glass in our DFT code, 6 runs (116 atoms): 190 to 754 s each on 16 vCPUs (AMD EPYC, Intel Xeon).", "levels of the glass in our DFT code, once with HSE06 and twice with dielectric-dependent PBE0, 6 runs (116 atoms): 586 to 992 s each on 16 vCPUs (AMD EPYC, Intel Xeon).", "melt and quench of the insulator on the channel with PET-MAD, 10 runs (220 atoms): 647 to 1,498 s each on 16 vCPUs (AMD EPYC, Intel Xeon).", "r²SCAN relaxation of the stack in our DFT code, 10 runs (220 atoms): 122 to 274 s each on 16 vCPUs (AMD EPYC, Intel Xeon)."]}